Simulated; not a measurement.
{"formula": "LiTl2RhBr6", "space_group": "P-3m1", "property": "spin–orbit splittings at the band edges", "method": {"name": "r²SCAN with spin–orbit coupling", "program": "dft", "known_error": "In our tests on 11 semiconductors with no atom heavier than tellurium, r²SCAN's split-off energies were typically 5% under the measured ones (in Carrier and Wei, arXiv:cond-mat/0403409), while its gaps are usually too narrow, and its spin splittings have had only one test against measurement (Sakano et al., arXiv:1205.3005)."}, "notes": ["The bands, and so the gap, were made self-consistent with spin–orbit coupling, with no atom moved.", "The crystal has an inversion, which with time reversal keeps every level twofold, so no band's spins are split.", "The remaining notes are on the crystal's structure and ground state.", "In our tests on compounds of Rh, Ir, Pd, Pt or Au with oxygen or a halogen, the gap in r²SCAN+rVV10 was typically 30 to 50% narrower than HSE06's, which may itself be too wide.", "With spin–orbit coupling a gap in r²SCAN+rVV10 is usually too narrow, so it needn't be nearer the real one than the gap without."], "structure": {"cell": {"a": 7.174, "c": 6.245}, "sites": [["Li", "1a", 0, 0, 0], ["Tl", "2d", "1/3", "2/3", 0.3038], ["Rh", "1b", 0, 0, 0.5], ["Br", "6i", 0.1641, 0.8359, 0.7296]], "relaxed_in": "r²SCAN+rVV10", "starting_structure": "a calculated one, made by putting other elements into a structure from the Materials Project or the Crystallography Open Database and relaxing it with the learned potential PET-OMat"}, "values": {"r²SCAN_gap_without_the_coupling_eV": 1.6, "r²SCAN_gap_with_the_coupling_eV": 1.49, "valence_top_at": "K", "conduction_bottom_at": "L", "valence_spin_splitting_meV": 0, "valence_spin_splitting_coefficient_α_eV_Å": 0, "conduction_spin_splitting_meV": 0, "conduction_spin_splitting_coefficient_α_eV_Å": 0}, "ground_state": {"method": "r²SCAN+rVV10", "program": "dft", "energy_above_hull_meV_per_atom": 4, "magnetic_order": "none"}, "notes_on_the_results": {"notes": ["Without the coupling, neither edge is a threefold level that lies clear of the other bands, so no split-off energy is given."]}, "run_times": {"this_property": ["r²SCAN single point, 2 runs (10 atoms): 6 s (48 k-points) and 18 s (162 k-points) on 4 vCPUs (Intel Xeon).", "r²SCAN single point with band energies, 2 runs (10 atoms, 48 k-points): 12 s (bands at 53 k-points) and 28 s (bands at 56 k-points) on 4 vCPUs (Intel Xeon).", "r²SCAN+SOC single point with band energies (10 atoms, 48 k-points, with a search for the band edges over many further k-points): 4 s on 16 vCPUs (AMD EPYC).", "Together these used 5.3 vCPU-minutes."]}}